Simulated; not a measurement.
{"formula": "Bi2MgO6", "space_group": "P4_2/mnm", "property": "point defect", "of": {"defect": "Bi on Mg's site"}, "method": {"name": "DD-RSH-CAM supercell at one k-point, with the atoms held where r²SCAN left them after a search in PBEsol, and corrected for its size", "program": "VASP 6.6.1, with our DFT code for the band gap and the permittivities, and pydefect 0.10.1 for the correction", "known_error": "This sort of defect wasn't checked systematically, but donors' levels deeper than 0.1 eV were 0.4 eV from measured ones on average, and anion vacancies' 0.2 eV."}, "notes": ["Those differ slightly, which adds to the error of any difference between the runs, and can by itself fail a check.", "VASP then ran DD-RSH-CAM on two of the defect's structures and on the perfect cell, with the atoms held. Those are the states that were stable in r²SCAN or might become so, and the hybrid hasn't tested any other charge. The valence-band top is the perfect cell's highest level, moved by r²SCAN's step from its k-point to the true top, and the gap of 1.8 eV is DD-RSH-CAM's by our DFT code. These values leave out spin–orbit coupling, which widens the ground state's gap by 0.04 eV. DD-RSH-CAM's share of exact exchange falls from 100% at short range to 17% at long range, which is the inverse of the crystal's electronic permittivity, and is half way between at 0.4 Å.", "The remaining notes are on the crystal's structure and ground state.", "The ground state's two gaps alone don't show whether spin–orbit coupling has inverted the bands."], "caution": "Some of these results are doubtful; see the notes after them.", "values": {"stable_charges": null, "transition_levels": null}, "structure": {"cell": {"a": 4.843, "c": 9.762}, "sites": [["Bi", "4e", 0, 0, 0.333], ["Mg", "2a", 0, 0, 0], ["O", "4f", 0.3035, 0.3035, 0], ["O", "8j", 0.3075, 0.3075, 0.3344]], "relaxed_in": "r²SCAN", "starting_structure": "a calculated one from the Materials Project"}, "ground_state": {"method": "r²SCAN", "program": "our DFT code", "energy_above_hull_meV_per_atom": 14, "magnetic_order": "none"}, "notes_on_the_results": {"notes": ["Charges from +3 to +1 were calculated, in a supercell of 72 atoms whose images lie 9.7 Å apart. There, at one mean-value k-point, away from Γ, VASP relaxed seven defect structures with PBEsol, and then, with r²SCAN, the best at each charge that the defect held. A relaxation stops, often at its first step in the second functional, once it is predicted to gain under 4 meV more in the first or 8 meV in the second, and that gain is counted. One that runs out of steps may have up to 50 meV left. The size correction (after Kumagai and Oba) uses a static permittivity of 12.0 to 16.0 by axis, from our DFT code's perturbation theory with r²SCAN. That functional gives this crystal a direct gap of only 0.10 eV, so the permittivity is a rough one, from a coarse k-mesh that avoids the points of high symmetry.", "Its levels in DD-RSH-CAM aren't settled, since at a charge of +2 and +1 a carrier has a wide orbital, which in so small a cell gains up to 0.3 eV too much by exchange with itself.", "Counting from the valence-band top, the study from r²SCAN's energies, in HSE06's gap of 1.0 eV, has (+2/+1) not settled; (+1/0) not settled. Not all of that study's levels are settled.", "These further numbers aren't settled. By DD-RSH-CAM's own states, at +2 and +1, (+2/+1) lies 0.08 eV below the conduction-band bottom. The energy of so spread an electron depends on the cell. At its one k-point, the perfect crystal's lowest empty level lies 0.84 eV above the conduction-band bottom, and the electron gains up to 0.31 eV by exchange with itself.", "In r²SCAN the crystal's bands meet or nearly do, so its step to the valence-band top is rough.", "The remaining notes are on the crystal's structure and ground state.", "In r²SCAN, a gap as narrow as this crystal's is often half the real one, or less."]}, "run_times": {"this_property": ["Our DFT code, r²SCAN DFPT permittivity and Born charges with their ground state (18 atoms, 192 k-points, further k-points of its own for the field's response): 2.1 min on 16 vCPUs (AMD EPYC).", "Our DFT code, RPA@r²SCAN dielectric matrix at one q-point with its ground state (18 atoms, 4 k-points, 955 empty bands, 150 eV screening cutoff): 23 s on 16 vCPUs (AMD EPYC).", "Our DFT code, DD-RSH-CAM single point (18 atoms, 64 k-points): 50 s on 16 vCPUs (AMD EPYC).", "Our DFT code, HSE06 single point (18 atoms, 64 k-points): 32 s on 16 vCPUs (AMD EPYC).", "Our DFT code, r²SCAN single point with band energies (18 atoms, 72 k-points, bands at 4 k-points): 19 s on 4 vCPUs (Intel Xeon).", "Our DFT code, r²SCAN DFPT permittivity and Born charges with their ground state (18 atoms, 75 k-points): 2.5 min on 16 vCPUs (AMD EPYC).", "Our DFT code, r²SCAN DFPT Γ-point phonons with their ground state (18 atoms, 75 k-points): 15 min on 16 vCPUs (AMD EPYC).", "pydefect, finite-size charge corrections, 11 runs: 2 to 3 s each on 4 vCPUs, summing to 30 s.", "Its runs, timed or not, include those on the perfect crystal, and the semilocal search for the defect's structures."]}}